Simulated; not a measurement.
{"formula": "Sr2MnCl6", "space_group": "P2_1/c", "property": "magnetic ground state among collinear orders", "method": {"name": "r²SCAN+U+rVV10 (U = 1.7 eV on Mn)", "program": "dft", "known_error": "On oxides and halides with a U in our tests, it told rightly whether a magnet has a net moment or is an antiferromagnet in 158 of 184, missed measured ordered moments by 0.3 μB on average, and gave an order to 10 of 11 that really have none. Its competing phases and elements may have used any of our builds. Put on one zero, their energies agreed within 0.13 meV per atom in nine of ten, but about one magnetic run in fifty ended in another state."}, "notes": ["The moments are spins alone, and a site's is that within a sphere whose radius is about 0.4 of its atom's shortest bond.", "In our tests on five chlorides and bromides, the gap in r²SCAN with a U was up to 1.5 eV too narrow."], "caution": "Some of these results are doubtful; see the notes after them.", "structure": {"cell": {"a": 6.454, "b": 7.562, "c": 11.135, "beta": 123.82}, "sites": [["Sr", "4e", 0.2846, 0.1092, 0.7451], ["Mn", "2a", 0, 0, 0], ["Cl", "4e", 0.1395, 0.0307, 0.2562], ["Cl", "4e", 0.2144, 0.697, 0.0568], ["Cl", "4e", 0.3837, 0.1672, 0.0566]], "relaxed_in": "r²SCAN+U+rVV10 (U = 1.7 eV on Mn)", "starting_structure": "a calculated one from the Alexandria database"}, "values": {"magnetic_order": "antiferromagnetic", "kind_of_order_is_decided_in_this_method": true, "net_moment_μB_per_formula_unit": 0.0, "site_moments_μB": {"Mn": [4.44, -4.44]}, "list_of_orders": [{"order": "the ground state's order (spins opposed in none of the Mn–Mn pairs at 6.45 Å and all at 6.73 Å)", "energy_meV_per_magnetic_atom": -0.6}, {"order": "spins opposed in none of the Mn–Mn pairs at 6.45 Å and half at 6.73 Å", "energy_meV_per_magnetic_atom": -0.4}, {"order": "spins opposed in all of the Mn–Mn pairs at 6.45 Å and half at 6.73 Å", "energy_meV_per_magnetic_atom": -0.4}, {"order": "spins opposed in all of the Mn–Mn pairs at 6.45 Å and all at 6.73 Å", "energy_meV_per_magnetic_atom": -0.3}, {"order": "parallel spins", "energy_meV_per_magnetic_atom": 0}]}, "ground_state": {"method": "r²SCAN+U+rVV10", "program": "dft", "energy_above_hull_meV_per_atom": 3}, "notes_on_the_results": {"notes": ["By their coarse meshes of k-points, the list's energies can be several meV off.", "The lowest orders that were compared lie within 1 meV per magnetic atom of each other, so in this method the crystal would order only below about 10 K, if at all, unless other pairs of spins couple more strongly.", "Spins are parallel out to 6.45 Å, and opposed in all of the Mn–Mn pairs at 6.73 Å and in all at 6.85 Å. The spins form alternating (001) layers, 4.6 Å apart. With its spins parallel, the net moment is 5.00 μB per formula unit, which counts the spin outside the spheres too.", "This is the lowest state found from six collinear starts. The list's distances and energies, per Mn, are from rougher runs with fewer k-points, on the structure relaxed from parallel spins. With the full k-points, and relaxed only where that promised a gain, this state lies 0.6 meV per Mn below parallel spins. Relaxing this order promised next to no gain, so its structure is the one to which the parallel start relaxed. The list leaves out further states, from −0.2 up."]}}